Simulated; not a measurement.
{"film": "amorphous In–Ga–Zn oxide (In:Ga:Zn = 1:1:2)", "defect": "an oxygen vacancy", "series": "Oxygen vacancies in amorphous In–Ga–Zn oxide (In:Ga:Zn = 1:1:2), from site to site", "method": "Plane-wave PAW DFT in our DFT code, at the one k-point (¼, ¼, ¼) and at the film's own fixed lattice. r²SCAN found the structures, with the middle of a smooth cutoff at 330 eV in the searches and then at 540 eV. HSE06, DD-PBE0 and HISS are single points at those structures, at 510 eV. DD-PBE0 has 1/ε∞ = 0.28 of exact exchange, by the film's calculated ε∞, and HISS is a double range-separated hybrid. An even number of electrons was relaxed without spin, and then tested for a lower magnetic state in r²SCAN, but in the hybrids only at saddles with a narrow gap. \"HSE06, relaxed\" is no single point, but has each structure converged again in HSE06. At each charge DFT relaxed starting structures about the site, and for a full shell that stayed there a learned potential proposed more. The lowest form at the site was taken, which needn't be the lowest in the cell. Where hops were searched, it then settled, step by step, into any lower minimum that it reaches with its electrons kept, either over less than 0.2 eV or, if that minimum is no hop away, by a way no higher than its lowest hop. Values are for the settled form unless they say otherwise. A vacancy lies at that O site of the perfect film which is left over when all O are matched to those by the least movement, so it can move while trapped electrons stay on some of the same metals. An ionised one often settles at another site, and its main level then includes that move. Annealing, which wasn't done, would let an ionised one find lower sites and the glass close up further about it, and so raise its levels. A formation energy has the Fermi level at the conduction edge, counts O from ½O₂ and H from ½H₂ at rest, and has Kumagai and Oba's correction for a charge's images. A level (q/q′) is the Fermi level at which those charges tie. Levels are counted from the same method's conduction edge in the perfect cell, with its atoms at rest, so a negative one is in the gap and a positive one in the band. That edge is at Γ, from a 2×2×2 mesh. Electrons that spread over more than a quarter of the atoms are the band's, and give no value. Atoms' shares and charges, lengths and harmonic wavenumbers are r²SCAN's. A free energy adds the ideal gas and three modes for each atom that comes or goes, and no other change in the film's vibrations or edges. To see whether the glass itself had relaxed, each full shell's form was undone, with any missing O put back in the best of up to 25 holes. A form one hop away wasn't, and may include such a gain. It's the end of one of the lowest few hops, and others may end lower. In, Ga and Zn count as bonded to O within 2.65, 2.35 and 2.5 Å, and to H within 2.45, 2.2 and 2.25. A bond to O is broken or made if it passes that by 0.15 Å on both sides. Coordinates are in Å from the O, the vacant site, the H or the middle of two H.", "film's_making": "The film is modelled by 8 cubic, periodic and stoichiometric cells of 162 atoms, with no surface and no hydrogen of their own. A learned potential cooled each from a melt, at 30 K/ps from 1,900 to 700 K, at no pressure. Most compositions were cooled more slowly, but those like this one then tend to crystallise. r²SCAN relaxed the cells to zero pressure, though a cube keeps a shear stress of about 1 GPa, and aged them: it put a vacancy (neutral, and +2) or a proton at each O, or a hydride beside each metal atom, relaxed, undid that and relaxed again, and kept any form that was over 0.04 eV lower with no O–O or metal–metal bond. A wider search can still find lower ones. A sputtered or ALD film isn't made so, and its structure may differ.", "known_errors": "At 34 sites r²SCAN's search was repeated with twice the effort and another seed. Of their 60 forms, 49 kept their energy within 0.05 eV. Seven came out lower, by up to 0.4 eV (about 30% of r²SCAN's gap), and four higher, by up to 0.75. Forms in five compositions were relaxed again in cells eight times as large, in r²SCAN at the lower cutoff and with no new search. Some bare vacancies then gave their electrons to the band, and fell by 0.4 to 1.5 eV (30% of r²SCAN's gap or more), so the small cell can hold forms that a film wouldn't. They were all three neutral ones whose filled level lay within 0.3 eV of the conduction edge, three of 13 from there to 0.7, and seven of nine at +1 within 0.6, but none of 13 deeper forms. With electrons kept at the defect, 39 levels moved by 0.05 eV (root mean square; 4% of that gap), and 81 formation energies by 0.06, but 20 others, in which more than five atoms move over 0.5 Å, by 0.18 (15%). At the same structures, 16 r²SCAN levels differed in VASP by 0.04 eV, and 40 formation energies by 0.07 (root mean squares; 3 and 5% of the gap). From each method's conduction edge, 29 levels lay on average 0.57 eV higher in r²SCAN than in the RPA with G₀W₀'s edge, and 0.40 higher in HSE06 (19 and 14% of G₀W₀'s gap). DD-PBE0's and HISS's differed from the RPA's by 2 and 5% of it (root mean squares), though their gaps are 17% wider. Where the ionised vacancy barely stays at its site, how far it settles depends on the search. ", "lab_check": "We found no measured thermodynamic level or formation energy of this defect in an amorphous film, so those and their trends with composition are unchecked. In crystalline ZnO, each method makes the vacancy deep, with no stable +1 charge, as is observed. Its filled level's depth there was 32% (1.0 eV) less than its absorption peak's energy in HSE06, which misses our bar of 0.8 eV, and 9 to 11% less in DD-PBE0 and HISS. With no bar set, 53 neutral vacancies' filled levels in amorphous InGaZnO₄ were compared with the mean optical depths of states in two sorts of transistor, which were put down to vacancies only by comparison with DFT. On average HSE06's were 17 and 31% too shallow, DD-PBE0's 36 and 13% too deep, and HISS's within 15%. HSE06's gap of amorphous InGaZnO₄ is 21% under measured ones, and DD-PBE0's and HISS's are 8 to 9% over.", "cell": {"atoms": "In18 Ga18 Zn36 O90", "side_Å": 12.73, "film's_density_g/cm³": 5.67}, "site": "cell 8, site 121 (InZn2), an O that was chosen at random, apart from its cell's others", "that_O_in_the_perfect_film": {"its_metals_(and_how_many_O_each_has)": "Zn at 1.89 Å (4 O), Zn at 1.91 Å (4 O), In at 2.13 Å (6 O)", "Bader_charge_e": -1.29, "electron's_potential_energy_over_the_mean_at_O_eV": 0.58, "atoms_within_3.5_Å_xyz": "O 0.00 0.00 0.00; Zn 1.67 -0.80 -0.38; Zn -0.41 0.99 -1.58; In -1.81 -1.06 0.36; Zn -1.35 1.86 1.42; O -1.58 0.06 2.22; O -1.82 2.18 -0.53; In 1.94 1.02 1.97; O 2.26 0.15 -2.07; O -1.45 -2.55 -1.20; O -0.76 -2.71 1.54; O 0.77 2.51 -1.88; O -1.35 -0.03 -2.94; O 3.19 -0.04 0.63; O 1.85 -2.68 0.05; O 0.48 2.49 2.04; Zn -0.42 -1.33 3.04; O 1.33 -0.67 3.04"}, "cell's_gap_eV": {"r²SCAN": 1.32, "HSE06": 2.43, "DD-PBE0": 3.41, "HISS": 3.34, "HSE06, relaxed": 2.46}, "calculated_static_permittivity_in_the_correction": 11.5, "charges": [{"charge": "+2", "starting_structures": "30, of which 20 went to another place or bonding", "has_settled_at_another_O_site": {"its_metals_(and_how_many_O_each_has)": "Ga at 1.90 Å (4 O), Zn at 1.94 Å (4 O), Ga at 2.06 Å (5 O), In at 2.41 Å (5 O)", "Bader_charge_e": -1.32, "electron's_potential_energy_over_the_mean_at_O_eV": -0.14}, "from_the_chosen_site_Å": 3.24, "film's_change": {"furthest_move": "Zn by 1.93 Å", "move_over_0.5_Å": "5 Zn, 15 O, 4 In and 1 Ga", "bonds_broken": "5 In–O, 1 Ga–O and 6 Zn–O", "bonds_made": "7 In–O, 1 Ga–O and 9 Zn–O"}, "atoms_within_3.5_Å_xyz": "Ga -0.03 -1.77 0.35; O 0.62 -0.59 1.74; Zn 1.68 0.93 1.07; O 1.16 -1.58 -1.02; Ga 0.98 -0.20 -2.22; O 0.90 2.31 -0.37; O -0.62 0.77 -2.37; O -1.73 -1.95 -0.27; Zn -0.87 2.42 -1.23; In -2.99 -0.31 -0.28; O -2.53 1.77 -0.27; O -2.67 -0.12 1.85; O -0.62 2.00 2.52; In -1.02 -0.09 3.13", "formation_energy_eV": {"r²SCAN": 2.55, "HSE06": 2.78, "DD-PBE0": 3.68, "HISS": 3.97, "HSE06, relaxed": 2.85}, "of_which_the_images'_correction_in_r²SCAN_eV": 0.44, "formation_energy_at_the_chosen_site,_before_it_settles_eV": {"r²SCAN": 3.22, "HSE06": 3.54, "DD-PBE0": 4.46, "HISS": 4.87, "HSE06, relaxed": 3.62}}, {"charge": "+1", "starting_structures": "5, of which 1 gave electrons to the conduction band", "trapped_electrons": {"of_the_highest_filled_level": "Zn with 3 O has 22% (and gains 0.30 e), In with 5 O has 8% (and gains 0.16 e), Zn with 4 O has 8% (and gains 0.07 e)", "closest_of_those_metals": "Zn–Zn at 2.97 Å, against 2.99 in the perfect film"}, "film's_change": {"furthest_move": "O by 0.91 Å", "move_over_0.5_Å": "2 O and 2 In", "bonds_broken": "2 In–O and 1 Zn–O", "bonds_made": "3 In–O and 3 Zn–O"}, "trapped_electrons'_Kohn–Sham_level_eV": {"r²SCAN": -0.3, "HSE06": -0.7, "DD-PBE0": -1.53, "HISS": -1.09, "HSE06, relaxed": -0.79}, "formation_energy_eV": {"r²SCAN": 3.57, "HSE06": 3.67, "DD-PBE0": 4.16, "HISS": 4.52, "HSE06, relaxed": 3.7}, "of_which_the_images'_correction_in_r²SCAN_eV": 0.13}, {"charge": "0", "starting_structures": "35", "trapped_electrons": {"of_the_highest_filled_level": "Zn with 3 O has 18% (and gains 0.43 e), Zn with 3 O has 17% (and gains 0.47 e), In with 5 O has 8% (and gains 0.26 e)", "closest_of_those_metals": "Zn–Zn at 2.50 Å, against 2.99 in the perfect film"}, "film's_change": {"furthest_move": "Zn by 0.30 Å"}, "atoms_within_3.5_Å_xyz": "Zn -0.36 0.79 -1.36; Zn 1.41 -0.70 -0.41; In -1.76 -1.03 0.26; O -1.48 0.06 2.09; O -1.79 2.11 -0.50; Zn -1.42 1.94 1.48; In 2.01 1.05 2.01; O 2.23 0.12 -2.10; O 0.75 2.39 -1.80; O 3.08 -0.04 0.55; O 1.77 -2.59 -0.01; O -0.74 -2.71 1.50; O -1.33 -0.05 -2.92; O -1.48 -2.60 -1.23; O 0.48 2.48 2.03; Zn -0.38 -1.35 3.00; O 1.35 -0.65 3.04", "trapped_electrons'_Kohn–Sham_level_eV": {"r²SCAN": -0.64, "HSE06": -1.21, "DD-PBE0": -2.07, "HISS": -1.69, "HSE06, relaxed": -1.25}, "formation_energy_eV": {"r²SCAN": 3.41, "HSE06": 3.28, "DD-PBE0": 3.36, "HISS": 3.79, "HSE06, relaxed": 3.27}, "a_lower_form_one_hop_away": {"hop": "the vacancy moves", "barrier_in_r²SCAN_eV": 1.47, "formation_energy_eV": {"r²SCAN": 3.0, "HSE06": 2.8, "DD-PBE0": 2.86, "HISS": 3.21, "HSE06, relaxed": 2.81}}}], "level_(+2/0)_from_the_conduction_edge_eV": {"r²SCAN": 0.43, "HSE06": 0.25, "DD-PBE0": -0.16, "HISS": -0.09, "HSE06, relaxed": 0.21}, "that_level_with_the_lower_forms_one_hop_away_eV": {"r²SCAN": 0.23, "HSE06": 0.01, "DD-PBE0": -0.41, "HISS": -0.38, "HSE06, relaxed": -0.02}, "stable_charge_at_the_conduction_edge,_before_any_hop": {"r²SCAN": "+2", "HSE06": "+2", "DD-PBE0": "0", "HISS": "0", "HSE06, relaxed": "+2"}, "those_methods_agree_on_it": false, "levels_with_every_charge_at_the_chosen_site_eV": {"(+2/0)": {"r²SCAN": 0.09, "HSE06": -0.13, "DD-PBE0": -0.55, "HISS": -0.54, "HSE06, relaxed": -0.17}, "(+2/+1)": {"r²SCAN": 0.34, "HSE06": 0.13, "DD-PBE0": -0.29, "HISS": -0.35, "HSE06, relaxed": 0.08}, "(+1/0)": {"r²SCAN": -0.15, "HSE06": -0.39, "DD-PBE0": -0.8, "HISS": -0.73, "HSE06, relaxed": -0.43}}, "correlation_energy_U_there,_the_second_electron's_level_less_the_first's_eV": {"r²SCAN": -0.5, "HSE06": -0.52, "DD-PBE0": -0.51, "HISS": -0.38, "HSE06, relaxed": -0.51}, "repeats": [{"method": "r²SCAN in VASP 6.6.1, with its usual PAW potentials (In_d, Ga_d, Zn, O and H), at 600 eV and at the same k-point and structures. Where a filled level lies within 0.5 eV of the conduction edge, the lower of a singlet and a triplet is taken. A charged cell's PBEsol start warns of BRMIX, as it begins from neutral atoms. The gases, the alignment, the gap and the edge are VASP's own, the last two from a run at Γ alone.", "cell's_gap_eV": 1.27, "formation_energy_by_charge_eV": {"+2": 2.55, "0": 3.4}, "level_(+2/0)_from_the_conduction_edge_eV": 0.42}], "notes": ["At charge +2, it settled further once its search was pooled with another in this cell.", "At charge +2, the film doesn't go back once the defect is undone, but in r²SCAN stays 0.35 eV over where it began.", "At charge +1, in r²SCAN, the highest filled level lies over the conduction edge or within 0.6 eV of it, so in a larger cell the band may take its electrons.", "In relaxed HSE06, the other charge is the stable one after that hop."], "note_on_the_runs": "A run of rough relaxations has up to four, with the time of all and the steps of the longest.", "run_times": ["rough r²SCAN relaxations of a search, in our DFT code, 38 runs (161 to 162 atoms): 45 to 1,166 s each on 8 vCPUs (AMD EPYC, Intel Xeon).", "relaxations with a learned potential, and not DFT, 2 runs (161 atoms): 4 to 6 s each on one shared H100.", "rough r²SCAN relaxations of a search, in our DFT code, 9 runs (161 to 162 atoms): 132 to 975 s each on 4 vCPUs (AMD EPYC, AMD EPYC 9755, Intel Xeon).", "r²SCAN relaxation and single point, in our DFT code, 6 runs (161 to 162 atoms): 232 to 309 s each on 8 vCPUs (AMD EPYC, AMD EPYC 9755).", "single points in HSE06, DD-PBE0, HISS, with the search for lower states, in our DFT code (161 atoms): 54 s on one H100.", "HSE06 relaxation and single point, in our DFT code (161 atoms): 23 s on one H100.", "single points in HSE06, DD-PBE0, HISS, with the search for lower states, in our DFT code, 4 runs (161 to 162 atoms): 36 to 96 s each on one H200.", "HSE06 relaxation and single point, in our DFT code, 4 runs (161 to 162 atoms): 22 to 40 s each on one H200.", "the molecule O₂ in each method, in our DFT code (2 atoms): 54 s on one H200.", "r²SCAN force constants by finite differences, in our DFT code (162 atoms): 282 s on 8 vCPUs (AMD EPYC).", "single points in r²SCAN, HSE06, DD-PBE0, HISS, with the search for lower states, in our DFT code (162 atoms): 154 s on one H200.", "single points in HSE06, with the search for lower states, in our DFT code (162 atoms): 38 s on one H200."]}